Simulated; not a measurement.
{"formula": "Sc3PuS6", "space_group": "P2_1/m", "property": "magnetic ground state among collinear orders", "method": {"name": "r²SCAN", "program": "dft", "known_error": "On compounds of Ce, Yb and the actinides in our tests, it told rightly whether a magnet has a net moment or is an antiferromagnet in 29 of 41, and gave moments to 30 of 43 that have no magnetic order."}, "notes": ["The moments are spins alone, and a site's is that within a sphere whose radius is about 0.4 of its atom's shortest bond.", "The values with spin–orbit coupling rest on a further run, with no atom moved and the spins started along c. All the others leave it out. A small change in an actinide's spin doesn't show that the coupling matters little.", "A partly filled 5f shell has several states in r²SCAN, and a calculation can end in one that is up to 0.1 eV per atom above the lowest, with another gap and another ranking of the magnetic orders.", "The moments on plutonium are the spins alone, without the orbital moment, which opposes the spin and is usually as large or larger. The real moments on plutonium, and their order, may be quite different, or they may vanish. With five 5f electrons plutonium's real moment is about 1 μB at most, and with six it is zero, so a larger spin here doesn't mean a larger real moment.", "r²SCAN puts the filled 5f levels of plutonium too high and the empty ones too low, so the real gap may be much wider than r²SCAN's.", "The ground state's band edges weren't searched for again with spin–orbit coupling, so its gap with that may be too wide. The ground state's two gaps alone don't show whether spin–orbit coupling has inverted the bands.", "With spin–orbit coupling a gap in r²SCAN is usually too narrow, unless the bands are inverted, so it needn't be nearer the real one than the gap without."], "caution": "Some of these results are doubtful; see the notes after them.", "values": {"magnetic_order": "antiferromagnetic", "kind_of_order_is_decided_in_this_method": false, "net_moment_μB_per_formula_unit": 0.0, "site_moments_μB": {"Pu": [4.71, -4.71]}, "with_spin_orbit": {"sizes_of_spin_moments_μB": {"Pu": 4.54}}, "without_it_on_the_same_k_points": {"sizes_of_spin_moments_μB": {"Pu": 4.71}}, "list_of_orders": [{"order": "the ground state's order (spins opposed in none of the Pu–Pu pairs at 3.79 Å, all at 4.44 Å, all at 7.29 Å and none at 9.82 Å)", "energy_meV_per_magnetic_atom": -0.7}, {"order": "spins opposed in none of the Pu–Pu pairs at 3.79 Å, all at 4.44 Å, none at 7.29 Å and none at 9.82 Å", "energy_meV_per_magnetic_atom": -0.1}, {"order": "spins opposed in none of the Pu–Pu pairs at 3.79 Å, all at 4.44 Å, none at 7.29 Å and all at 9.82 Å", "energy_meV_per_magnetic_atom": -0.1}, {"order": "spins opposed in none of the Pu–Pu pairs at 3.79 Å, none at 4.44 Å, none at 7.29 Å and all at 9.82 Å", "energy_meV_per_magnetic_atom": 0.0}, {"order": "parallel spins", "energy_meV_per_magnetic_atom": 0}, {"order": "spins opposed in all of the Pu–Pu pairs at 3.79 Å, half at 4.44 Å, half at 7.29 Å and half at 9.82 Å", "energy_meV_per_magnetic_atom": 17.0}]}, "structure": {"cell": {"a": 10.652, "b": 3.788, "c": 10.824, "beta": 109.18}, "sites": [["Sc", "2e", 0.055, 0.25, 0.1633], ["Sc", "2e", 0.3411, 0.25, 0.9128], ["Sc", "2e", 0.8219, 0.25, 0.4992], ["Pu", "2e", 0.447, 0.25, 0.3041], ["S", "2e", 0.0237, 0.25, 0.387], ["S", "2e", 0.108, 0.25, 0.9421], ["S", "2e", 0.3753, 0.25, 0.5368], ["S", "2e", 0.581, 0.25, 0.9104], ["S", "2e", 0.7013, 0.25, 0.2482], ["S", "2e", 0.7715, 0.25, 0.7322]], "relaxed_in": "r²SCAN", "starting_structure": "a calculated one from the Alexandria database"}, "ground_state": {"method": "r²SCAN", "program": "dft", "energy_above_hull_meV_per_atom": 16}, "notes_on_the_results": {"notes": ["By their coarse meshes of k-points, the list's energies can be several meV off.", "The magnetic order is undecided, since the lowest states are too close to rank with confidence. One of them has a net moment of 5.0 μB per formula unit, and the values are for another. Spins are parallel out to 3.79 Å, and opposed in all of the Pu–Pu pairs at 4.44 Å. The spins form alternating (102) layers, 4.1 Å apart.", "This is the lowest state found from ten collinear starts. The list's distances and energies, per Pu, are from rougher runs with fewer k-points, on the structure relaxed from parallel spins. With the full k-points, and relaxed only where that promised a gain, this state lies 0.4 meV per Pu below parallel spins. Relaxing this order promised next to no gain, so its structure is the one to which the parallel start relaxed. The gap depends on the order: in r²SCAN and on the same k-points, another state, with a net moment of 5.0 μB per formula unit, has a gap that is 0.12 eV narrower. The list leaves out further states, from 0.0 up."]}}